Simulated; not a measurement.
{"formula": "Sc3BC3", "space_group": "Cmcm", "property": "band gap", "method": {"name": "HSE06, without phonons or spin–orbit coupling", "program": "dft", "known_error": "In our tests HSE06 closed several narrow gaps, of up to 0.3 eV, and an optical one of 0.75 eV. A zero can also be false where the real crystal has a lower symmetry."}, "structure": {"cell": {"a": 4.735, "b": 4.746, "c": 15.333}, "sites": [["Sc", "4c", 0, 0.0649, 0.25], ["Sc", "8f", 0, 0.4398, 0.6086], ["B", "4a", 0, 0, 0], ["C", "4c", 0, 0.5673, 0.25], ["C", "8f", 0, 0.0673, 0.0921]], "relaxed_in": "r²SCAN", "starting_structure": "a calculated one from the Open Quantum Materials Database"}, "values": {"band_gap_eV": 0.0}, "ground_state": {"method": "r²SCAN", "program": "dft", "energy_above_hull_meV_per_atom": 0, "band_gap_eV": 0.0, "magnetic_order": "none"}, "notes_on_the_results": {"notes": ["The valence and conduction bands overlap, by at least 0.36 eV."]}, "run_times": {"this_property": ["HSE06 single point with band energies (14 atoms, 100 k-points, bands at 4 k-points): 25 s on 16 vCPUs (AMD EPYC)."]}}